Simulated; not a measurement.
{"material": "amorphous Al₆₅La₃₅ oxide", "family": "amorphous high-κ oxides", "design": {"base": "Al", "second": "La", "second_percent": 35, "third": null, "third_percent": 0, "fourth": null, "fourth_percent": 0, "nitrogen": 0}, "nominal_atomic_percent": {"Al": 26.0, "La": 14.0, "O": 60.0}, "method": "One cell of this glass, which learned potentials quenched from the melt and DFT then relaxed. One cell's values scatter about the glass's. Springs kept the hot anions from pairing. So fast a quench leaves more disorder than a real glass has, and the composition may really crystallise or unmix. VASP then calculated the cells in r²SCAN+rVV10 at one k-point, without spin. A cell counts as relaxed if no force is over 0.15 eV/Å. A learned potential proposes how the ions follow a strain or a field, and directions in which it slides are pinned. That can leave one cell's modulus a fifth too high. The moduli are Voigt's averages, an upper bound. Neighbours are counted within 1.32 times the cation's usual distance to its three nearest anions, and their means are over the cations. The mean bond length averages each kind of bond's median. The formation energy is from the elements' crystals and molecules, whose runs had their own cutoff and k-meshes, with no correction. The electrons' responses are plain r²SCAN's. The spectrum is of independent electrons on a finer mesh, with the empty bands raised by HSE06's shift. Tauc's line is fitted where α is 30,000 to 200,000 per cm, and no gap is given where it ends well below the cells' lowest transitions. The index is at 633 nm, from ε∞ in a finite field, with that spectrum's dispersion.", "check_against_measurements": {"summary": "Against measurements on dense films and bulk glasses of oxides and oxynitrides, this method's mean error, and its root-mean-square error in a change, were: density 1% low and 5% (45 cases); Young's modulus 18% low and 21% (29 cases); index 1% high and 3% (34 cases); dielectric constant κ 3% low and 37% (76 cases); Tauc gap 13% low and 23% (31 cases, and 1 with no value). Over amorphous materials of all sorts, they were 1% high and 2% for 50 bond lengths, and 1% high and 13% for 53 coordination numbers. No formation energy or thermal conductivity was compared.", "properties": {"density": {"bar": "met", "least_change_taken_as_resolved": "12%"}, "Young's modulus": {"bar": "missed, with an error in a change of 21% (23% among films), against a bar of 11% and 64% for predicting no change", "least_change_taken_as_resolved": "26%"}, "refractive index": {"bar": "missed, with an error in a change of 4.1% among films, against a bar of 3.5% and 19% for predicting no change", "least_change_taken_as_resolved": "7%"}, "dielectric constant κ": {"bar": "missed, with an error in a change of 37% (45% among films), against a bar of 15% and 90% for predicting no change", "least_change_taken_as_resolved": "57%"}, "Tauc gap": {"bar": "missed, with an error in a change of 23%, against a bar of 9% and 39% for predicting no change", "least_change_taken_as_resolved": "26%"}, "mean bond length": {"bar": "missed, with an error in a change of 2.7% among films, against a bar of 2% and 22% for predicting no change", "least_change_taken_as_resolved": "4%"}, "mean coordination number": {"bar": "missed, with an error in a change of 13% (15% among films), against a bar of 10% and 69% for predicting no change", "least_change_taken_as_resolved": "17%"}}}, "atoms_in_the_cell": {"Al": 26, "La": 14, "O": 60}, "density_g_per_cm3": 4.598, "youngs_modulus_gpa": 104.279, "mean_coordination": 5.325, "mean_bond_length_angstrom": 2.142, "formation_energy_ev_per_atom": -3.439, "static_dielectric_constant": 18.273, "refractive_index": 1.846, "tauc_gap_ev": 5.901, "bulk_modulus_gpa": 98.102, "shear_modulus_gpa": 39.415, "electronic_dielectric_constant": 3.338, "hse06_gap_between_levels_at_gamma_ev": 5.601, "failures": [], "structure_from_the_learned_potential": {"cubic_cell_side_angstrom": 10.916, "positions_angstrom": {"Al": [[9.699, 8.282, 0.744], [7.925, 0.174, 8.43], [10.66, 3.073, 1.728], [3.778, 10.348, 10.622], [6.442, 0.667, 6.132], [1.324, 1.085, 6.071], [1.803, 8.362, 7.776], [6.335, 3.787, 8.831], [4.95, 10.288, 2.193], [5.088, 5.498, 3.951], [10.186, 8.826, 8.652], [1.592, 5.102, 7.854], [1.33, 0.458, 9.044], [10.501, 10.51, 2.166], [3.909, 7.679, 1.882], [9.681, 0.745, 10.78], [7.809, 0.553, 3.717], [7.422, 4.072, 1.743], [0.879, 7.583, 2.947], [5.441, 5.472, 0.186], [2.271, 1.15, 3.251], [6.429, 1.503, 10.769], [4.957, 9.48, 7.727], [7.666, 7.551, 7.15], [9.64, 5.703, 2.473], [9.931, 2.571, 4.588]], "La": [[9.861, 2.737, 7.879], [10.28, 6.237, 5.708], [5.12, 2.373, 2.984], [10.14, 9.843, 5.537], [8.788, 5.783, 9.654], [7.431, 8.272, 3.559], [3.126, 9.289, 4.786], [4.521, 6.151, 7.341], [3.97, 2.531, 6.719], [7.271, 4.179, 5.482], [2.122, 4.429, 3.742], [2.932, 2.985, 10.711], [1.245, 6.276, 10.792], [6.437, 8.554, 10.264]], "O": [[3.831, 6.345, 3.144], [10.541, 1.387, 5.763], [3.809, 0.231, 3.285], [3.698, 9.408, 1.169], [2.618, 0.66, 10.231], [6.483, 10.191, 8.552], [0.292, 5.915, 3.266], [5.697, 3.999, 7.21], [8.413, 8.017, 8.733], [5.97, 7.94, 7.539], [4.853, 10.853, 6.581], [9.632, 3.892, 5.723], [2.959, 4.154, 8.442], [5.817, 2.041, 5.224], [2.124, 6.722, 8.499], [1.16, 8.08, 4.573], [7.156, 5.358, 0.614], [6.369, 4.482, 3.146], [9.165, 10.461, 3.316], [7.617, 1.443, 7.264], [5.114, 8.661, 3.002], [5.503, 2.433, 9.582], [0.076, 8.042, 7.218], [6.427, 0.205, 2.736], [8.192, 5.863, 7.152], [5.91, 6.316, 5.238], [8.547, 8.131, 5.741], [1.131, 9.652, 8.816], [10.021, 10.067, 0.436], [1.542, 5.098, 6.103], [9.467, 10.351, 8.03], [8.022, 0.85, 10.126], [4.375, 4.276, 0.841], [0.015, 4.826, 8.632], [9.179, 4.067, 1.961], [10.166, 1.436, 1.39], [5.781, 5.437, 9.35], [7.444, 10.535, 5.184], [8.08, 3.676, 9.03], [1.504, 10.3, 6.025], [9.925, 6.425, 0.926], [1.037, 10.883, 3.078], [0.244, 2.956, 3.418], [2.37, 1.888, 4.924], [0.89, 4.008, 0.754], [10.548, 7.835, 10.078], [10.548, 8.599, 2.305], [3.415, 8.475, 6.959], [2.089, 7.418, 1.686], [7.941, 8.355, 1.071], [2.806, 2.476, 2.251], [10.815, 1.355, 9.604], [8.598, 6.234, 3.741], [8.324, 2.196, 4.021], [4.223, 9.312, 9.329], [4.836, 7.068, 0.505], [1.734, 1.566, 7.691], [5.281, 0.225, 0.412], [6.813, 2.535, 1.211], [4.21, 4.144, 4.719]]}}, "structure_relaxed_by_dft": {"cubic_cell_side_angstrom": 10.92, "positions_angstrom": {"Al": [[9.704, 8.282, 0.745], [7.923, 0.174, 8.434], [10.671, 3.066, 1.738], [3.77, 10.358, 10.637], [6.448, 0.666, 6.139], [1.331, 1.065, 6.096], [1.798, 8.395, 7.747], [6.341, 3.805, 8.841], [4.945, 10.285, 2.196], [5.095, 5.495, 3.945], [10.197, 8.838, 8.651], [1.592, 5.115, 7.842], [1.319, 0.46, 9.065], [10.508, 10.508, 2.169], [3.909, 7.673, 1.875], [9.67, 0.742, 10.795], [7.813, 0.541, 3.713], [7.437, 4.058, 1.752], [0.888, 7.584, 2.944], [5.462, 5.482, 0.181], [2.259, 1.164, 3.258], [6.424, 1.507, 10.772], [4.953, 9.491, 7.734], [7.667, 7.556, 7.148], [9.65, 5.702, 2.473], [9.942, 2.562, 4.596]], "La": [[9.864, 2.73, 7.887], [10.274, 6.239, 5.711], [5.127, 2.352, 2.986], [10.14, 9.844, 5.527], [8.799, 5.793, 9.648], [7.411, 8.256, 3.578], [3.147, 9.312, 4.791], [4.523, 6.165, 7.332], [3.982, 2.526, 6.734], [7.276, 4.181, 5.488], [2.125, 4.447, 3.769], [2.922, 2.993, 10.706], [1.245, 6.279, 10.774], [6.433, 8.558, 10.276]], "O": [[3.841, 6.322, 3.117], [10.555, 1.382, 5.774], [3.803, 0.24, 3.273], [3.708, 9.399, 1.17], [2.601, 0.661, 10.258], [6.475, 10.204, 8.55], [0.286, 5.923, 3.284], [5.704, 4.014, 7.219], [8.413, 8.014, 8.729], [5.971, 7.956, 7.523], [4.848, 10.87, 6.589], [9.638, 3.887, 5.724], [2.958, 4.173, 8.449], [5.824, 2.04, 5.229], [2.122, 6.741, 8.47], [1.2, 8.081, 4.565], [7.172, 5.341, 0.617], [6.374, 4.475, 3.147], [9.167, 10.446, 3.321], [7.626, 1.45, 7.265], [5.094, 8.66, 3.021], [5.508, 2.445, 9.58], [0.068, 8.042, 7.213], [6.425, 0.188, 2.741], [8.194, 5.866, 7.136], [5.916, 6.347, 5.215], [8.554, 8.134, 5.739], [1.116, 9.659, 8.816], [10.016, 10.067, 0.442], [1.548, 5.098, 6.09], [9.461, 10.352, 8.029], [8.013, 0.844, 10.133], [4.368, 4.294, 0.799], [0.006, 4.841, 8.605], [9.194, 4.063, 1.971], [10.164, 1.429, 1.402], [5.815, 5.47, 9.35], [7.44, 10.532, 5.184], [8.089, 3.685, 9.031], [1.502, 10.28, 6.075], [9.944, 6.425, 0.927], [1.031, 10.892, 3.091], [0.258, 2.944, 3.427], [2.379, 1.864, 4.946], [0.883, 4.016, 0.752], [10.544, 7.842, 10.078], [10.557, 8.599, 2.307], [3.429, 8.486, 6.96], [2.091, 7.406, 1.677], [7.94, 8.341, 1.059], [2.815, 2.495, 2.269], [10.805, 1.35, 9.618], [8.596, 6.234, 3.735], [8.338, 2.183, 4.019], [4.21, 9.325, 9.336], [4.869, 7.08, 0.509], [1.733, 1.565, 7.713], [5.257, 0.253, 0.428], [6.82, 2.527, 1.215], [4.222, 4.157, 4.748]]}}, "run_times": ["melt and quench on the learned potential PET-MAD-S 1.6 (with VASP's single points, to correct its pressure), 6 runs (100 atoms): 4,801 to 5,242 s each on 4 vCPUs (AMD EPYC).", "r²SCAN+rVV10 relaxation in VASP, 6 runs (100 atoms): 450 to 1,632 s each on 16 vCPUs (AMD EPYC).", "r²SCAN response to a field in VASP, 4 runs (100 atoms): 1,415 to 2,348 s each on 16 vCPUs (AMD EPYC).", "r²SCAN+rVV10 force constants in VASP, 4 runs (100 atoms): 585 to 929 s each on 16 vCPUs (AMD EPYC, Intel Xeon).", "r²SCAN+rVV10 elastic constants in VASP, 6 runs (100 atoms): 993 to 2,954 s each on 16 vCPUs (AMD EPYC, Intel Xeon).", "HSE06 levels in VASP, 4 runs (100 atoms): 166 to 208 s each on 16 vCPUs (AMD EPYC).", "r²SCAN optical spectrum in VASP, 4 runs (100 atoms): 697 to 1,065 s each on 16 vCPUs (AMD EPYC).", "a step, with no result: 4,207 s on 16 vCPUs (AMD EPYC)."]}